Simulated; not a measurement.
{"formula": "TbMnB4", "space_group": "Pbam", "property": "orbital make-up of the electronic states", "method": {"name": "r²SCAN, with Löwdin's projections of the states", "program": "our DFT code", "known_error": "In our tests on 61 crystals, our DFT code and VASP agreed within 0.05 eV on a centre and 1 point on a share nine times in ten, but another choice of orbitals often changes a share by 10 to 60% of itself, and typically moves a centre by 0.1 eV, or by 0.3 for an early metal's d and 0.7 for a metal's p."}, "notes": ["Our DFT code projects the states on free atoms' orbitals, made orthogonal by Löwdin's method, and our own script averages over energy, so counts and shares are approximate.", "A shell's centre is the mean energy of the middle 80% of its filled states, over all its element's atoms, and its marks are the means around their 10% and 90% points. Its count includes its share of the bonds, so a formally empty shell has one too.", "Energies are from the Fermi level, and states are counted down to −12 eV, or −17 for Tb 5d and B 2p. A shell may have gaps between its marks, so its centre is a mean and needn't be a level. Weight in a distant band can pull a mark far out, and the centre too.", "Densities of states are of both spins, and are converged to about 5%, except beside narrow peaks and in dips. Those at the Fermi level are averaged over about 0.1 eV, so beside a steep edge they take in its tail.", "The rest of the states lies in shells that aren't named, such as most elements' outer s, or in no orbital, as between the atoms. Most metals' empty p shells aren't projected on, so their neighbours' counts and shares take in part of that weight.", "The d shell of Tb is wide enough to take in part of the neighbours' states, so its weight in the filled states and at the Fermi level can be too high.", "The remaining notes are on the crystal's structure and ground state.", "Tb is calculated as trivalent, with its 4f electrons held in the core, so their moment and levels are left out. Its PAW file is pslibrary's, regenerated with an added f projector that was set by agreement with VASP.", "r²SCAN can give a metal moments that are too large, or that the real one lacks, and can choose the wrong order."], "values": {"filled_shells": {"Tb 5d": {"electrons_per_atom": 2.1, "centre_eV": -4.13, "lower_mark_eV": -9.7, "upper_mark_eV": -1.0}, "Mn 3d": {"electrons_per_atom": 5.6, "centre_eV": -2.71, "lower_mark_eV": -5.5, "upper_mark_eV": -0.7}, "B 2p": {"electrons_per_atom": 2.5, "centre_eV": -4.48, "lower_mark_eV": -9.3, "upper_mark_eV": -1.8}}, "states_at_the_fermi_level_per_eV_per_atom": 0.25, "mean_states_per_eV_per_atom_in_ranges_from_the_fermi_level": {"−1.5 to 0 eV": 0.26, "−0.3 to 0 eV": 0.27, "0 to 0.3 eV": 0.24, "0 to 1.5 eV": 0.34}, "shares_at_the_fermi_level_percent": {"Mn 3d": 53, "B 2p": 29, "Tb 5d": 14, "the rest": 4}, "states_at_the_fermi_level_per_eV_per_atom_of_its_element": {"Tb 5d": 0.22, "Mn 3d": 0.8, "B 2p": 0.11}}, "structure": {"cell": {"a": 5.952, "b": 11.537, "c": 3.418}, "sites": [["Tb", "4g", 0.1267, 0.1508, 0], ["Mn", "4g", 0.1326, 0.4139, 0], ["B", "4h", 0.0235, 0.6906, 0.5], ["B", "4h", 0.1121, 0.5465, 0.5], ["B", "4h", 0.1378, 0.9676, 0.5], ["B", "4h", 0.2163, 0.8151, 0.5]], "relaxed_in": "r²SCAN", "starting_structure": "a calculated one from the Materials Project"}, "ground_state": {"method": "r²SCAN", "program": "our DFT code", "energy_above_hull_meV_per_atom": 0, "magnetic_order_without_4f_moments": "antiferromagnetic"}, "notes_on_the_results": {"notes": ["Within 1.5 eV of the Fermi level the density of states, per eV and atom and averaged over about 0.1 eV, is highest (0.55) at +1.40 eV. Within 1.5 eV of the Fermi level it is lowest (0.17) at −0.55 eV."]}, "run_times": {"this_property": ["Our DFT code, r²SCAN single point with density of states (48 atoms, 120 k-points, 798-point k-mesh for the density of states, spin-polarised): 7.8 min on 16 vCPUs (AMD EPYC)."]}}